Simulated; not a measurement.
{"formula": "La2AgScTe5", "space_group": "Cmc2_1", "property": "Bader charges", "method": {"name": "r²SCAN+rVV10, with Bader's analysis of the density", "program": "our DFT code", "known_error": "In our tests on over 100 crystals, our DFT code's and VASP's mean charges of an element differed by 0.01 e in the median, and by about 0.3 e at most, in perchlorates, where our DFT code's match a calculation with all the electrons."}, "notes": ["Sites are numbered by element in the order of the structure's list, and are given only where an element's atoms differ by 0.05 e or more.", "A Bader charge is not an oxidation state: in a salt it's usually smaller, and in an alloy it also counts how the atoms share the space.", "Our own script averages the atoms' charges, and gives any maximum of the density on a bond between two like atoms of a non-metal or metalloid to those atoms.", "The values leave out spin–orbit coupling.", "The remaining notes are on the crystal's structure and ground state.", "r²SCAN+rVV10 puts Cu's and Ag's filled d levels too high, so such a compound's gap is typically 0.6 to 1.1 eV too narrow, and can close."], "caution": "The crystal's structure or ground state is in some doubt; see the notes after the results.", "structure": {"cell": {"a": 4.386, "b": 18.828, "c": 13.091}, "sites": [["Ag", "4a", 0, 0.0702, 0], ["La", "4a", 0, 0.3745, 0.1474], ["La", "4a", 0, 0.3877, 0.7659], ["Sc", "4a", 0, 0.3088, 0.4433], ["Te", "4a", 0, 0.0019, 0.6797], ["Te", "4a", 0, 0.1486, 0.4533], ["Te", "4a", 0, 0.1983, 0.1043], ["Te", "4a", 0, 0.2126, 0.7938], ["Te", "4a", 0, 0.4541, 0.3859]], "relaxed_in": "r²SCAN+rVV10", "starting_structure": "a calculated one from the Alexandria database"}, "values": {"mean_charges_e": {"Ag": -0.03, "La": 1.72, "Sc": 1.67, "Te": -1.02}, "charges_of_unlike_sites_e": {"Te1": -0.96, "Te2": -1.18, "Te3": -1.06, "Te4": -1.14, "Te5": -0.74}, "mean_basin_volumes_Å3": {"Ag": 21.5, "La": 23.4, "Sc": 12.1, "Te": 38.0}}, "ground_state": {"method": "r²SCAN+rVV10", "program": "our DFT code", "energy_above_hull_meV_per_atom": 29, "magnetic_order": "none"}, "notes_on_the_results": {"notes": ["The remaining notes are on the crystal's structure and ground state.", "The ground state's band edges weren't searched for again with spin–orbit coupling, so its gap with that may be too wide."]}, "run_times": {"this_property": ["Our DFT code, r²SCAN+rVV10 single point with Bader charges (18 atoms, 80 k-points): 29 s on 16 vCPUs (AMD EPYC)."]}}